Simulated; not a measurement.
{"series": "Hf(N(CH3)2)(Cp)* → Hf(Cp)* + N(CH3)2* (Cp is cyclopentadienyl, C5H5), on the clean faces of conductors", "what_changes": "the face", "about": "These values are gathered from the members' own records, and the series may have further members that aren't given here. A pair of members is compared in the methods that have both. The methods disagree on it if two put it in opposite orders, each by more than any stated margin, and it's otherwise too close to tell if one is within that margin. Signs are counted likewise. A percentage is null where the mean size is within the margin. Agreement between methods doesn't show that they're right.", "quantities": [{"quantity": "the reaction's energy, in eV", "methods_and_checks": ["Plane-wave PAW DFT. rev-vdW-DF2 made the structures and vibrations, from starts that learned potentials proposed, and r²SCAN+rVV10, optB88-vdW and RPBE are single points on those structures. optB88-vdW is close kin to rev-vdW-DF2, so their agreement shows little, and RPBE has no dispersion, so it binds large fragments too weakly. A star marks what is adsorbed. Each fragment is alone in its cell on a clean face, where a film that grows is crowded and rough. Energies are electronic, with no zero-point energy unless they say so. Against 9 binding energies of H, O and small molecules on Ru, Rh and Ir, derived from measurements, the mean absolute error was 0.33 eV (29% of the mean size) in rev-vdW-DF2, 0.49 (43%) in r²SCAN+rVV10, 0.33 (29%) in optB88-vdW and 0.29 (25%) in RPBE. In rev-vdW-DF2, all of them were too strong. RPBE's error is mostly that of NH₃ and two alkanes, which it binds too weakly or not at all. In rev-vdW-DF2, 7 differences between them of over 0.2 eV (0.61 on average) were 25% off, and 100% had the right sign. So rev-vdW-DF2 missed our pass mark (0.2 eV and 25%, with differences under 50% off and 85% right in sign). Trends between faces are barely tested. No measured case had a halogen, a precursor or a large ligand, or was on Mo or a compound. In all 26 whole reactions that were checked against tabulated enthalpies (of metal halides, carbonyls and RuO₄), all four methods put the way from the gaseous precursor to the film too far uphill, by a mean 1.6 to 1.9 eV a molecule (47% to 57% of the mean size). Their spread doesn't show this error, and how it's shared among the steps is unknown."], "members": [{"member": "HfN(100)", "rev-vdW-DF2": 1.18, "r²SCAN+rVV10": 1.08, "optB88-vdW": 1.13, "RPBE": 0.46}, {"member": "HfSi(210)", "rev-vdW-DF2": 1.02, "r²SCAN+rVV10": 1.18, "optB88-vdW": 1.02, "RPBE": 0.74}], "agreement": {"margin": 0.05, "all methods but RPBE": {"on_each_member's_sign": {"agree": 2, "disagree": 0}, "on_each_pair's_order": {"agree": 0, "disagree": 1}}, "all methods": {"on_each_member's_sign": {"agree": 2, "disagree": 0}, "on_each_pair's_order": {"agree": 0, "disagree": 1}}, "r²SCAN+rVV10 against rev-vdW-DF2": {"on_each_member's_sign": {"agree": 2, "disagree": 0}, "on_each_pair's_order": {"agree": 0, "disagree": 1}, "mean_difference": 0.03, "mean_absolute_difference_as_percent_of_the_mean_size": 11.8, "mean_absolute_difference_in_changes_between_members_as_percent_of_their_mean_size": 162.5}, "optB88-vdW against rev-vdW-DF2": {"on_each_member's_sign": {"agree": 2, "disagree": 0}, "on_each_pair's_order": {"agree": 1, "disagree": 0}, "mean_difference": -0.025, "mean_absolute_difference_as_percent_of_the_mean_size": 2.3, "mean_absolute_difference_in_changes_between_members_as_percent_of_their_mean_size": 31.3}, "RPBE against rev-vdW-DF2": {"on_each_member's_sign": {"agree": 2, "disagree": 0}, "on_each_pair's_order": {"agree": 0, "disagree": 1}, "mean_difference": -0.5, "mean_absolute_difference_as_percent_of_the_mean_size": 45.5, "mean_absolute_difference_in_changes_between_members_as_percent_of_their_mean_size": 275.0}}}, {"quantity": "the barrier, as the rise from the reactants to the highest of them, the top and the products, in eV", "methods_and_checks": ["Plane-wave PAW DFT. rev-vdW-DF2 made the structures and vibrations, from starts that learned potentials proposed, and r²SCAN+rVV10, optB88-vdW and RPBE are single points on those structures. optB88-vdW is close kin to rev-vdW-DF2, so their agreement shows little, and RPBE has no dispersion, so it binds large fragments too weakly. A star marks what is adsorbed. Each fragment is alone in its cell on a clean face, where a film that grows is crowded and rough. Energies are electronic, with no zero-point energy unless they say so. Against 15 barriers of small molecules on Ru, Rh, Ir and NiAl, derived from measurements (three are those of functionals that match molecular beams, one of them RPBE), the mean absolute error was 0.41 eV (46% of the mean size) in rev-vdW-DF2, 0.50 (55%) in r²SCAN+rVV10, 0.35 (39%) in optB88-vdW and 0.16 (18%) in RPBE. On average rev-vdW-DF2 put the 7 from the gas 0.56 eV (77%) too low, the 5 splittings on the surface 0.29 eV (31%) too low and the 3 recombinations 0.28 eV (22%) too high. In rev-vdW-DF2, 29 differences between them of over 0.2 eV (0.87 on average) were 58% off, and 86% had the right sign. So rev-vdW-DF2 missed our pass mark (0.2 eV and 25%, with differences under 50% off and 85% right in sign). RPBE met it. Trends between faces are barely tested. No measured case had a halogen, a precursor or a large ligand, or was on Mo or a silicide. In all 26 whole reactions that were checked against tabulated enthalpies (of metal halides, carbonyls and RuO₄), all four methods put the way from the gaseous precursor to the film too far uphill, by a mean 1.6 to 1.9 eV a molecule (47% to 57% of the mean size). Their spread doesn't show this error, and how it's shared among the steps is unknown."], "members": [{"member": "HfN(100)", "rev-vdW-DF2": 1.66, "r²SCAN+rVV10": 1.72, "optB88-vdW": 1.63, "RPBE": 1.56}, {"member": "HfSi(210)", "rev-vdW-DF2": 1.66, "r²SCAN+rVV10": 1.72, "optB88-vdW": 1.61, "RPBE": 1.42}], "agreement": {"margin": 0.05, "all methods but RPBE": {"on_each_member's_sign": {"agree": 2, "disagree": 0}, "on_each_pair's_order": {"agree": 0, "disagree": 0, "too_close_to_tell": 1}}, "all methods": {"on_each_member's_sign": {"agree": 2, "disagree": 0}, "on_each_pair's_order": {"agree": 0, "disagree": 0, "too_close_to_tell": 1}}, "r²SCAN+rVV10 against rev-vdW-DF2": {"on_each_member's_sign": {"agree": 2, "disagree": 0}, "on_each_pair's_order": {"agree": 0, "disagree": 0, "too_close_to_tell": 1}, "mean_difference": 0.06, "mean_absolute_difference_as_percent_of_the_mean_size": 3.6, "mean_absolute_difference_in_changes_between_members_as_percent_of_their_mean_size": null}, "optB88-vdW against rev-vdW-DF2": {"on_each_member's_sign": {"agree": 2, "disagree": 0}, "on_each_pair's_order": {"agree": 0, "disagree": 0, "too_close_to_tell": 1}, "mean_difference": -0.04, "mean_absolute_difference_as_percent_of_the_mean_size": 2.4, "mean_absolute_difference_in_changes_between_members_as_percent_of_their_mean_size": null}, "RPBE against rev-vdW-DF2": {"on_each_member's_sign": {"agree": 2, "disagree": 0}, "on_each_pair's_order": {"agree": 0, "disagree": 0, "too_close_to_tell": 1}, "mean_difference": -0.17, "mean_absolute_difference_as_percent_of_the_mean_size": 10.2, "mean_absolute_difference_in_changes_between_members_as_percent_of_their_mean_size": null}}}]}